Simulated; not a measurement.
{"formula": "Mg14ZrSn", "space_group": "Amm2", "property": "relaxed structure and formation energy", "method": {"name": "r²SCAN", "program": "dft", "known_error": "On alloys and other crystals with few anions or none in our tests, it missed measured formation enthalpies by 0.05 eV per atom and volumes by 1.5% on average. Its competing phases and elements may have used any of our builds. Put on one zero, their energies agreed within 0.13 meV per atom in nine of ten, but about one magnetic run in fifty ended in another state."}, "notes": ["A learned potential took the relaxation's first steps, and DFT finished it. No distortion of lower symmetry was looked for, except any that an order of spins or orbitals brings, so the crystal may be unstable against one.", "The values with spin–orbit coupling rest on a further run, with no atom moved. All the others leave it out.", "The hull is built from a list of measured and predicted phases of these elements, in the same method. Most of those were relaxed by a learned potential and then loosely by DFT, which in a few left the potential's cell as it was.", "In our tests the cohesive energies of 22 transition metals missed by 0.4 eV per atom on average, and a compound carries its elements' errors in proportion.", "The states at the Fermi level are averaged over about 0.1 eV.", "A label such as Mg1 counts that element's sites, in the structure's order.", "The formation energy is relative to hcp Mg, ω-Zr (lower in r²SCAN than its usual form) and grey Sn.", "The relaxed crystal is itself among the listed phases, one from the Materials Project.", "r²SCAN puts grey tin, the reference for Sn, about 0.1 eV per atom too far below white tin, the metal (against the real difference in Mehl et al., arXiv:2010.07168). So a metal's formation energy can be about 0.1 eV too high for each Sn atom, as our fit to measured intermetallics also finds, with a wide scatter. That changes its energy above the hull only where elemental Sn is a competing phase."], "caution": "Some of these results are doubtful; see the notes after them.", "values": {"formation_energy_eV_per_atom": -0.028, "energy_above_hull_meV_per_atom": 55, "cohesive_energy_eV_per_atom": 2.08, "band_gap_eV": 0.0, "states_at_fermi_level_per_eV_per_atom": 0.44, "unenhanced_sommerfeld_coefficient_mJ_per_K2_per_mol_of_atoms": 1.03, "density_g_per_cm3": 2.55, "volume_Å3_per_atom": 22.36, "magnetic_order": "none", "formation_energy_with_spin_orbit_eV_per_atom": -0.028, "band_gap_with_spin_orbit_eV": 0.0, "states_at_fermi_level_with_spin_orbit_per_eV_per_atom": 0.44, "dimensions_of_bonding": 3, "is_polar": true, "nearest_neighbours_Å": {"Mg–Mg": 3.06, "Zr–Sn": 3.11}, "neighbours": {"Mg1, Mg2 and Mg5": "12 Mg at 3.10 to 3.19 Å [anticuboctahedron]", "Mg3": "11 Mg at 3.11 to 3.22 Å and 1 Zr at 3.15 Å [anticuboctahedron]", "Mg4": "11 Mg at 3.11 to 3.20 Å and 1 Sn at 3.16 Å [anticuboctahedron]", "Mg6": "8 Mg at 3.08 to 3.18 Å, 2 Sn at 3.16 and 3.21 Å and 2 Zr at 3.17 and 3.20 Å [anticuboctahedron]", "Mg7": "10 Mg at 3.06 to 3.22 Å, 1 Zr at 3.17 Å and 1 Sn at 3.18 Å [anticuboctahedron]", "Zr": "2 Sn at 3.11 Å and 10 Mg (2 at 3.15, 6 at 3.17 and 2 at 3.20 Å)", "Sn": "2 Zr at 3.11 Å and 10 Mg (4 at 3.16, 4 at 3.18 and 2 at 3.21 Å) [anticuboctahedron]"}, "lowest_mixture_of_other_formulas": [{"formula": "Mg", "share_of_atoms": 0.825}, {"formula": "Zr5Sn3", "space_group": "P6_3/mcm", "share_of_atoms": 0.1, "formation_energy_eV_per_atom": -0.633, "structure_is_from": "the Materials Project"}, {"formula": "Mg2Sn", "space_group": "Fm-3m", "share_of_atoms": 0.075, "formation_energy_eV_per_atom": -0.26, "structure_is_from": "the Materials Project"}], "energy_above_that_mixture_meV_per_atom": 55}, "structure": {"cell": {"a": 10.335, "b": 6.223, "c": 11.123}, "sites": [["Mg", "2a", 0, 0, 0], ["Mg", "2a", 0, 0, 0.5004], ["Mg", "4c", 0.2488, 0, 0.1612], ["Mg", "4c", 0.2515, 0, 0.6632], ["Mg", "4d", 0, 0.2509, 0.2499], ["Mg", "4e", 0.5, 0.2475, 0.2503], ["Mg", "8f", 0.2489, 0.2455, 0.9131], ["Zr", "2b", 0.5, 0, 1.0013], ["Sn", "2b", 0.5, 0, 0.4982]], "relaxed_in": "r²SCAN", "before_relaxation": {"source": "a calculated one from the Alexandria database", "space_group": "Amm2", "cell": {"a": 10.422, "b": 6.251, "c": 11.135}, "sites": [["Mg", "2a", 0, 0, 0], ["Mg", "2a", 0, 0, 0.5004], ["Mg", "4c", 0.2504, 0, 0.1612], ["Mg", "4c", 0.2502, 0, 0.665], ["Mg", "4d", 0, 0.2499, 0.2503], ["Mg", "4e", 0.5, 0.248, 0.2495], ["Mg", "8f", 0.2498, 0.2454, 0.9142], ["Zr", "2b", 0.5, 0, 0.9997], ["Sn", "2b", 0.5, 0, 0.4994]]}}, "notes_on_the_results": {"notes": ["Learned potentials relaxed some other structures of this formula and put them higher, and DFT didn't calculate them, so one may still be lower. The nearest is in space group P-6m2, and is estimated to lie about 20 meV per atom higher.", "No lower state came from starting with parallel or opposed spins."]}, "run_times": {"relaxation_and_ground_state": ["The learned potential PET-MAD, first guess at the structure, which DFT may not use (16 atoms): 13 s on 4 vCPUs (AMD EPYC).", "r²SCAN single point, 4 runs (16 atoms): from 26 s (108 k-points, light settings) to 50 s (32 k-points, spin-polarised) on 4 vCPUs (Intel Xeon), summing to 2.5 min.", "r²SCAN single point, 8 runs: from 9 s (16 atoms, 108 k-points, spin-polarised, light settings) to 48 s (32 atoms, 54 k-points, spin-polarised, light settings) on 16 vCPUs, summing to 4.0 min.", "r²SCAN relaxation, 2 runs (16 atoms): 21 s (108 k-points, 5 steps) and 63 s (648 k-points, 4 steps) on 16 vCPUs (Intel Xeon).", "r²SCAN single point with band energies (16 atoms, 120 k-points, bands at 134 k-points): 17 s on 16 vCPUs (AMD EPYC).", "r²SCAN single point with density of states (16 atoms, 75 k-points, 600-point k-mesh for the density of states): 13 s on 16 vCPUs (AMD EPYC).", "r²SCAN+SOC single point with density of states (16 atoms, 75 k-points, 600-point k-mesh for the density of states): 56 s on 16 vCPUs (AMD EPYC).", "Together these used 2.0 vCPU-hours."]}}